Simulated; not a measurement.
{"formula": "Sr5Ag2In", "space_group": "I4/mcm", "property": "plasma frequency and Fermi velocity", "method": {"name": "r²SCAN", "program": "The DFT code and BoltzTraP2 26.3.1", "known_error": "In our tests on 28 metals, its plasma frequencies missed the measured ones by 13% in the median and were mostly too high, most of all in the magnets Fe and FeSn, at 1.7 and 2.6 times the measured."}, "notes": ["BoltzTraP2 interpolated the bands from 625 irreducible k-points. The sums over the Fermi surface are at 300 K, without spin–orbit coupling. The plasma frequency is Drude's, unscreened. All electrons are taken to have one mean free path λ, which isn't calculated. Correlations that make electrons heavier are left out.", "These are the figures of the magnetic order that is given, and can change much with that order."], "caution": "The crystal's structure or ground state is in some doubt; see the notes after the results.", "values": {"plasma_frequency_eV": 2.21, "rms_fermi_velocity_1e5_m_per_s": 3.33, "resistivity_times_mean_free_path_1e-16_ohm_m2": 36.0, "lowest_plasma_frequency_eV": 2.16, "highest_plasma_frequency_eV": 2.23, "resistivity_times_mean_free_path_along_best_axis_1e-16_ohm_m2": 34.6, "resistivity_times_mean_free_path_along_worst_axis_1e-16_ohm_m2": 39.3, "spin_polarisation_of_current_percent": 12}, "structure": {"cell": {"a": 8.601, "c": 15.881}, "sites": [["Sr", "4c", 0, 0, 0], ["Sr", "16l", 0.1718, 0.6718, 0.1426], ["Ag", "8h", 0.3826, 0.8826, 0], ["In", "4a", 0, 0, 0.25]], "relaxed_in": "r²SCAN", "starting_structure": "a calculated one from the Alexandria database"}, "ground_state": {"method": "r²SCAN", "program": "dft", "energy_above_hull_meV_per_atom": 0, "magnetic_order": "ferromagnetic", "kind_of_order_is_decided_in_this_method": false}, "notes_on_the_results": {"notes": ["The plasma frequency is 2.23 eV in the ab plane and 2.16 along c, with a root mean square of 2.21.", "The resistivity times λ is 34.6 × 10⁻¹⁶ Ω m² in the ab plane and 39.3 along c, with a harmonic mean of 36.0.", "The mean plasma frequency is 1.65 eV for the majority spin and 1.46 eV for the minority spin, which add in squares. In these sums the two spins have 0.35 and 0.26 states per eV and atom, with root-mean-square velocities of 3.30 and 3.37 × 10⁵ m/s. With one relaxation time, the current's spin polarisation is 12%, in favour of the majority spin.", "The remaining notes are on the crystal's structure and ground state.", "The magnetic order is undecided, since a rougher run with opposed spins, which are slight within the atomic spheres, ended near or below parallel spins and wasn't followed up. DFT often gives a metal weak moments that the real one lacks, so this one's may not be real."]}, "run_times": {"this_property": ["r²SCAN single point with band energies, 10 runs (16 atoms, 144 k-points, spin-polarised): from 27 s (bands at 20 k-points) to 1.7 min (bands at 320 k-points) on 16 vCPUs (AMD EPYC), summing to 11 min.", "BoltzTraP2, band interpolation and Boltzmann transport, 5 runs (16 atoms): from 3 s (18 bands, 20 irreducible k-points) to 8 s (24 bands, 625 irreducible k-points) on 4 vCPUs (AMD EPYC), summing to 22 s.", "Together these used 3.0 vCPU-hours."]}}